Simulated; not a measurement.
{"formula": "TiW7", "space_group": "Im-3m", "property": "Bader charges", "method": {"name": "r²SCAN, with Bader's analysis of the density", "program": "our DFT code", "known_error": "In our tests on over 100 crystals, our DFT code's and VASP's mean charges of an element differed by 0.01 e in the median, and by about 0.3 e at most, in perchlorates, where our DFT code's match a calculation with all the electrons."}, "notes": ["Sites are numbered by element in the order of the structure's list, and are given only where an element's atoms differ by 0.05 e or more.", "A Bader charge is not an oxidation state: in a salt it's usually smaller, and in an alloy it also counts how the atoms share the space.", "Our own script averages the atoms' charges, and gives any maximum of the density on a bond between two like atoms of a non-metal or metalloid to those atoms.", "Electrons between the atoms, as in an electride, count as an atom's unless the density has a maximum there.", "The values leave out spin–orbit coupling."], "structure": {"cell": {"a": 6.325}, "sites": [["Ti", "2a", 0, 0, 0], ["W", "6b", 0, 0.5, 0.5], ["W", "8c", 0.25, 0.25, 0.25]], "relaxed_in": "r²SCAN", "starting_structure": "an ordered model of a disordered alloy, made by putting other elements into a structure from the Materials Project or the Crystallography Open Database and relaxing it with the learned potential PET-OMat"}, "values": {"mean_charges_e": {"Ti": 1.27, "W": -0.18}, "charges_of_unlike_sites_e": {"W1": -0.13, "W2": -0.22}, "mean_basin_volumes_Å3": {"Ti": 9.3, "W": 16.7}}, "ground_state": {"method": "r²SCAN", "program": "our DFT code", "energy_above_hull_meV_per_atom": 7, "magnetic_order": "none"}, "notes_on_the_results": {"notes": ["The remaining notes are on the crystal's structure and ground state.", "The crystal lies 7 meV per atom above another structure of this formula, one from OQMD in space group P4/mmm."]}, "run_times": {"this_property": ["Our DFT code, r²SCAN single point with Bader charges (8 atoms, 9×9×9 k-mesh): 38 s on 4 vCPUs (AMD EPYC)."]}}